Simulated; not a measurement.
{"formula": "KZnP", "space_group": "P-6m2", "property": "refractive index and optical absorption", "method": {"name": "r²SCAN+rVV10 by independent particles, moved to HSE06's gap, without excitons, local fields, phonons or spin–orbit coupling", "program": "dft", "known_error": "In our tests on 54 crystals with direct gaps over 1.2 eV, it missed the refractive index measured below the gap by 3% on average, while Abbe numbers were about a quarter too high, and absorption near the edge was often only half the measured."}, "notes": ["The onsets share the error of HSE06's gap. In our tests on 150 semiconductors to which it gave 1 to 4 eV, HSE06 missed the measured gap by 0.3 eV on average, and was up to about 1 eV too narrow in ionic ones.", "The remaining notes are on the crystal's structure and ground state.", "The gap in r²SCAN+rVV10 is typically 20 to 30% too narrow, by our tests."], "caution": "Some of these results are doubtful; see the notes after them.", "structure": {"cell": {"a": 4.04, "c": 5.06}, "sites": [["K", "1a", 0, 0, 0], ["Zn", "1d", "1/3", "2/3", 0.5], ["P", "1f", "2/3", "1/3", 0.5]], "relaxed_in": "r²SCAN+rVV10", "starting_structure": "a calculated one from the Alexandria database"}, "values": {"refractive_index_at_long_wavelengths": 2.6, "electronic_permittivity": 6.75, "refractive_index_at_589_nm": 2.97, "refractive_index_at_589_nm_by_polarisation": {"across c": 3.27, "along c": 2.25}, "birefringence_at_long_wavelengths": 0.667, "birefringence_at_589_nm": 1.021, "abbe_number": null, "onset_of_direct_absorption_at_1_per_μm_eV": 1.79, "onset_above_band_gap_eV": 0.14, "onset_of_direct_absorption_at_10_per_μm_eV": 2.81, "direct_absorption_at_589_nm_per_μm": 2.9, "efficiency_of_an_ideal_solar_cell_0.5_μm_thick_by_direct_absorption_percent": 23.7}, "ground_state": {"method": "r²SCAN+rVV10", "program": "dft", "energy_above_hull_meV_per_atom": 8, "magnetic_order": "none"}, "notes_on_the_results": {"notes": ["Every transition is moved up by 0.41 eV, which makes the least direct gap 1.75 eV, as in HSE06. The band gap in HSE06 is 1.65 eV, and without phonons nothing is absorbed between the two.", "The transition across r²SCAN+rVV10's least direct gap, at Γ, is allowed: its Kane energy 2|p|²/m is 4.93 eV, as a mean over polarisations (7.4 across c and 0.00 along c). That is summed over the 2 transitions within about 0.03 eV of the lowest.", "Some polarisation reaches 1 per μm at 1.77 eV, and at 2.98 eV all of them do, a spread of 1.21 eV. By axis, it is first reached at 1.77 eV across c and 2.98 eV along c.", "Up to 9 eV, the mean ε₂, smoothed by 0.1 eV, has 5 peaks, of which the lowest in energy and the most prominent are 7.7 at 3.0 eV, 11 at 4.2 eV, 11 at 4.9 eV and 8.0 at 5.8 eV.", "Light of 589 nm lies above the direct gap, so the index there is the real part of a complex one, which we haven't tested and which can change fast with the wavelength. The mean index rises by 0.2916 from 656 to 486 nm, for an Abbe number of 6.8, which doesn't count, since the crystal absorbs at or near those wavelengths.", "Sunlight (AM1.5G) offers 24.2 mA/cm² above the band gap of 1.65 eV, of which a film 500 nm thick on a mirror, with no reflection at its front, absorbs 19.2 by direct transitions. With only the radiative loss of a perfect absorber with that gap, a film's efficiency would be 23.7%.", "The remaining notes are on the crystal's structure and ground state.", "The crystal lies 8 meV per atom above another structure of this formula, a measured one (COD 7221374) in space group P6_3/mmc."]}, "run_times": {"this_property": ["HSE06 single point with band energies (3 atoms, 294 k-points, bands at 3 k-points): 11 s on 16 vCPUs (Intel Xeon).", "r²SCAN+rVV10 single point with independent-particle optics (3 atoms, 294 k-points, 27 bands, k·p interpolation between the k-points): 17 s on 4 vCPUs (Intel Xeon).", "r²SCAN+rVV10 single point with independent-particle optics (3 atoms, 294 k-points, 1 k-point for the optics, 6 empty bands): 8 s on 4 vCPUs (Intel Xeon).", "Together these used 4.6 vCPU-minutes."]}}